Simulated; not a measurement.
{"formula": "Ta2O5", "space_group": "C2", "property": "vacancy", "of": {"defect": "Ta vacancy", "charge": 0}, "method": {"name": "r²SCAN supercell, relaxed in a fixed cell", "program": "dft", "known_error": "In 25 pure metals the vacancy's energy was 0.3 eV from the measured one on average and up to 1.1 eV off, and five vacancies other than O's in compounds with a gap were 0.2 to 1.1 eV too low; no alloy or metallic compound was checked, and of magnetic compounds only two oxides, whose O vacancies were 0.3 and 0.9 eV too high."}, "notes": ["Only the neutral defect was calculated, though in a crystal with a gap a charged one may cost less.", "The values leave out spin–orbit coupling.", "The remaining notes are on the crystal's structure and ground state.", "The gap in r²SCAN is typically 20 to 30% too narrow, by our tests."], "caution": "The crystal's structure or ground state is in some doubt; see the notes after the results.", "structure": {"cell": {"a": 6.028, "b": 5.129, "c": 5.768, "beta": 118.21}, "sites": [["Ta", "4c", 0.1906, 0, 0.7938], ["O", "2a", 0, 0.7608, 0], ["O", "4c", 0.0751, 0.3295, 0.8522], ["O", "4c", 0.1751, 0.9763, 0.4597]], "relaxed_in": "r²SCAN", "starting_structure": "a calculated one from the Materials Project"}, "values": {"formation_energy_with_its_atom_put_in_its_element_eV": null, "element_as": null, "change_of_net_moment_muB": null}, "ground_state": {"method": "r²SCAN", "program": "dft", "energy_above_hull_meV_per_atom": 413, "magnetic_order": "none"}, "notes_on_the_results": {"notes": ["Its energy isn't settled. Of the 35 atoms over 5.0 Å away, it moves 25 by more than the 0.5 Å that is allowed. The largest such move is O's 1.21 Å, so the supercell may be too small for it, or the crystal unstable. The crystal itself has a lower form, into which the defect lets it relax. With the atom put back, the supercell of 84 atoms relaxes to 227 meV per atom under the crystal, or 19.11 eV in all. There O has moved furthest, by 1.87 Å, and to within 0.1 Å the space group is P1. In a supercell of 84 atoms that repeats every 10.3 Å, the calculation gave 11.70 eV for the vacancy, against bcc Ta (space group Im-3m). The vacancy is set against the supercell relaxed without it, which lies 19.11 eV under the undistorted crystal. The cell's net moment changed by 1.00 μB. A lone vacancy's energy in this crystal may be very different, so nothing here counts as a value. A learned potential (PET-OMat) finds the crystal itself ready to distort, as DFT does, so DFT started from the undistorted crystal. There was no general search for other minima, and one may be lower. Six further starting structures for DFT had a new bond or two between the vacancy's anions. One of those gave the lowest form. Its lead over the other forms may include the crystal's own gain.", "The remaining notes are on the crystal's structure and ground state.", "The crystal lies 413 meV per atom above another structure of this formula, one built by analogy with a form of Nb₂O₅, in space group C2/c."]}, "run_times": {"this_property": ["The learned potential PET-OMat, relaxations of a supercell with a vacancy (83 atoms, 1 defect position): 2.3 min on 16 vCPUs (Intel Xeon).", "r²SCAN relaxation in a fixed cell, 15 runs (6 k-points): from 68 s (83 atoms, spin-polarised, 7 steps) to 6.5 min (83 atoms, spin-polarised, 12 steps) on 16 vCPUs, summing to 33 min.", "r²SCAN single point, 16 runs: from 33 s (83 atoms, 6 k-points, spin-polarised) to 84 s (83 atoms, 16 k-points, spin-polarised) on 16 vCPUs, summing to 12 min.", "r²SCAN single point, 2 runs (7 atoms): 5 s (72 k-points) and 15 s (192 k-points) on 4 vCPUs.", "Together these used 13 vCPU-hours.", "Its runs, timed or not, include those on the perfect crystal, but not any shared ones behind its element's energy."]}}